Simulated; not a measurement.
{"series": "On α-AlF₃(01-12) at its fivefold site, one Al atom takes one C₂H₅ after another", "what_changes": "their number", "about": "These values are gathered from the members' own records, and the series may have further members that aren't given here. A pair of members is compared in the methods that have both. The methods disagree on it if two put it in opposite orders, each by more than any stated margin, and it's otherwise too close to tell if one is within that margin. Signs are counted likewise. A percentage is null where the mean size is within the margin. Agreement between methods doesn't show that they're right.", "quantities": [{"quantity": "the energy for the atom to leave with its ligands, in eV", "methods_and_checks": ["A model of a step in thermal atomic layer etching. Materials and reagents are varied systematically, so this pair needn't be a known or workable etch. Each value is the energy of its equation's right side less the left, so a large positive one is a very unfavourable step. What isn't in square brackets is a gas. Each gas is the one written molecule, though some would condense or form dimers, as those of Al and Ga do strongly. Plane-wave PAW DFT, with no zero-point terms. Learned potentials proposed the structures, r²SCAN+rVV10 converged them, and any other method is a single point on those. RPBE has no dispersion term, so can put a state that dispersion binds, as it does a large adsorbed molecule, far too high. This sort missed our check against the temperatures at which chlorosilanes and TiCl₄ begin to etch fluoride powders, which tests only an order. Over 17 cases, the energy of an atom's whole removal from one flat face in r²SCAN+rVV10 put 28 of 38 like pairs (74%) in the measured order, where the mark was 75% and chance gives 50%. Those cases rest on seven slabs, and no other ligand or sort of surface was tested. With two or more ligands on the atom, one search alone can miss a far lower form. "], "members": [{"member": "1", "note": "[Al with 1 C₂H₅] → [vacancy] + AlF₂(C₂H₅). By a learned potential, the surface with 1 C₂H₅ on its Al atom and 1 F fewer is metastable by about 0.6 eV. In r²SCAN+rVV10 the vacancy can heal by 0.7 eV.", "r²SCAN+rVV10": 4.94, "HSE06-D3(BJ)": 4.42, "rev-vdW-DF2": 3.99, "RPBE": 2.05, "ωB97M-V": 4.7}, {"member": "2", "note": "No reliable value was found."}, {"member": "3", "note": "[Al with 3 C₂H₅] → [vacancy] + Al(C₂H₅)₃. With 3 C₂H₅, the Al atom has moved 5.0 Å from its site, and is already partly removed. With 3 C₂H₅, a ligand is mainly bonded to a neighbouring Al atom. By a learned potential, the surface with 3 C₂H₅ on its Al atom and 3 F fewer is metastable by about 0.3 eV. In r²SCAN+rVV10 the vacancy can heal by 0.7 eV.", "r²SCAN+rVV10": 2.57, "HSE06-D3(BJ)": 2.45, "rev-vdW-DF2": 2.22, "RPBE": 1.0, "ωB97M-V": 2.52}], "agreement": {"margin": 0.03, "all methods but RPBE": {"on_each_member's_sign": {"agree": 2, "disagree": 0}, "on_each_pair's_order": {"agree": 1, "disagree": 0}}, "all methods": {"on_each_member's_sign": {"agree": 2, "disagree": 0}, "on_each_pair's_order": {"agree": 1, "disagree": 0}}, "HSE06-D3(BJ) against r²SCAN+rVV10": {"on_each_member's_sign": {"agree": 2, "disagree": 0}, "on_each_pair's_order": {"agree": 1, "disagree": 0}, "mean_difference": -0.32, "mean_absolute_difference_as_percent_of_the_mean_size": 8.5, "mean_absolute_difference_in_changes_between_members_as_percent_of_their_mean_size": 16.9}, "rev-vdW-DF2 against r²SCAN+rVV10": {"on_each_member's_sign": {"agree": 2, "disagree": 0}, "on_each_pair's_order": {"agree": 1, "disagree": 0}, "mean_difference": -0.65, "mean_absolute_difference_as_percent_of_the_mean_size": 17.3, "mean_absolute_difference_in_changes_between_members_as_percent_of_their_mean_size": 25.3}, "ωB97M-V against r²SCAN+rVV10": {"on_each_member's_sign": {"agree": 2, "disagree": 0}, "on_each_pair's_order": {"agree": 1, "disagree": 0}, "mean_difference": -0.145, "mean_absolute_difference_as_percent_of_the_mean_size": 3.9, "mean_absolute_difference_in_changes_between_members_as_percent_of_their_mean_size": 8.0}, "RPBE against r²SCAN+rVV10": {"on_each_member's_sign": {"agree": 2, "disagree": 0}, "on_each_pair's_order": {"agree": 1, "disagree": 0}, "mean_difference": -2.23, "mean_absolute_difference_as_percent_of_the_mean_size": 59.4, "mean_absolute_difference_in_changes_between_members_as_percent_of_their_mean_size": 55.7}}}, {"quantity": "the energy of the whole removal from this site, in eV", "methods_and_checks": ["A model of a step in thermal atomic layer etching. Materials and reagents are varied systematically, so this pair needn't be a known or workable etch. Each value is the energy of its equation's right side less the left, so a large positive one is a very unfavourable step. What isn't in square brackets is a gas. Each gas is the one written molecule, though some would condense or form dimers, as those of Al and Ga do strongly. Plane-wave PAW DFT, with no zero-point terms. Learned potentials proposed the structures, r²SCAN+rVV10 converged them, and any other method is a single point on those. RPBE has no dispersion term, so can put a state that dispersion binds, as it does a large adsorbed molecule, far too high. This sort missed our check against the temperatures at which chlorosilanes and TiCl₄ begin to etch fluoride powders, which tests only an order. Over 17 cases, the energy of an atom's whole removal from one flat face in r²SCAN+rVV10 put 28 of 38 like pairs (74%) in the measured order, where the mark was 75% and chance gives 50%. Those cases rest on seven slabs, and no other ligand or sort of surface was tested. With two or more ligands on the atom, one search alone can miss a far lower form. "], "members": [{"member": "1", "note": "[surface] + C₂H₆ → [vacancy] + AlF₂(C₂H₅) + HF. In r²SCAN+rVV10 the vacancy can heal by 0.7 eV.", "r²SCAN+rVV10": 7.56, "HSE06-D3(BJ)": 6.96, "rev-vdW-DF2": 6.52, "RPBE": 4.98, "ωB97M-V": 7.26}, {"member": "2", "note": "[surface] + 2 C₂H₆ → [vacancy] + AlF(C₂H₅)₂ + 2 HF. In r²SCAN+rVV10 the vacancy can heal by 0.7 eV.", "r²SCAN+rVV10": 9.7, "HSE06-D3(BJ)": 8.98, "rev-vdW-DF2": 8.57, "RPBE": 7.03, "ωB97M-V": 9.34}, {"member": "3", "note": "[surface] + 3 C₂H₆ → [vacancy] + Al(C₂H₅)₃ + 3 HF. In r²SCAN+rVV10 the vacancy can heal by 0.7 eV.", "r²SCAN+rVV10": 11.96, "HSE06-D3(BJ)": 11.1, "rev-vdW-DF2": 10.75, "RPBE": 9.23, "ωB97M-V": 11.54}], "agreement": {"margin": 0.03, "all methods but RPBE": {"on_each_member's_sign": {"agree": 3, "disagree": 0}, "on_each_pair's_order": {"agree": 3, "disagree": 0}}, "all methods": {"on_each_member's_sign": {"agree": 3, "disagree": 0}, "on_each_pair's_order": {"agree": 3, "disagree": 0}}, "HSE06-D3(BJ) against r²SCAN+rVV10": {"on_each_member's_sign": {"agree": 3, "disagree": 0}, "on_each_pair's_order": {"agree": 3, "disagree": 0}, "mean_difference": -0.727, "mean_absolute_difference_as_percent_of_the_mean_size": 7.5, "mean_absolute_difference_in_changes_between_members_as_percent_of_their_mean_size": 5.9}, "rev-vdW-DF2 against r²SCAN+rVV10": {"on_each_member's_sign": {"agree": 3, "disagree": 0}, "on_each_pair's_order": {"agree": 3, "disagree": 0}, "mean_difference": -1.13, "mean_absolute_difference_as_percent_of_the_mean_size": 11.6, "mean_absolute_difference_in_changes_between_members_as_percent_of_their_mean_size": 3.9}, "ωB97M-V against r²SCAN+rVV10": {"on_each_member's_sign": {"agree": 3, "disagree": 0}, "on_each_pair's_order": {"agree": 3, "disagree": 0}, "mean_difference": -0.36, "mean_absolute_difference_as_percent_of_the_mean_size": 3.7, "mean_absolute_difference_in_changes_between_members_as_percent_of_their_mean_size": 2.7}, "RPBE against r²SCAN+rVV10": {"on_each_member's_sign": {"agree": 3, "disagree": 0}, "on_each_pair's_order": {"agree": 3, "disagree": 0}, "mean_difference": -2.66, "mean_absolute_difference_as_percent_of_the_mean_size": 27.3, "mean_absolute_difference_in_changes_between_members_as_percent_of_their_mean_size": 3.4}}}, {"quantity": "the energy of the whole removal from the bulk crystal, in eV", "methods_and_checks": ["A model of a step in thermal atomic layer etching. Materials and reagents are varied systematically, so this pair needn't be a known or workable etch. Each value is the energy of its equation's right side less the left, so a large positive one is a very unfavourable step. What isn't in square brackets is a gas. Each gas is the one written molecule, though some would condense or form dimers, as those of Al and Ga do strongly. Plane-wave PAW DFT, with no zero-point terms. Learned potentials proposed the structures, r²SCAN+rVV10 converged them, and any other method is a single point on those. RPBE has no dispersion term, so can put a state that dispersion binds, as it does a large adsorbed molecule, far too high. This sort missed our check against the temperatures at which chlorosilanes and TiCl₄ begin to etch fluoride powders, which tests only an order. Over 17 cases, the energy of an atom's whole removal from one flat face in r²SCAN+rVV10 put 28 of 38 like pairs (74%) in the measured order, where the mark was 75% and chance gives 50%. Those cases rest on seven slabs, and no other ligand or sort of surface was tested. With two or more ligands on the atom, one search alone can miss a far lower form. "], "members": [{"member": "1", "note": "[Al's share of the crystal] + C₂H₆ → AlF₂(C₂H₅) + HF.", "r²SCAN+rVV10": 5.3, "HSE06-D3(BJ)": 4.87, "rev-vdW-DF2": 4.59, "RPBE": 3.56, "ωB97M-V": 5.05}, {"member": "2", "note": "[Al's share of the crystal] + 2 C₂H₆ → AlF(C₂H₅)₂ + 2 HF.", "r²SCAN+rVV10": 7.44, "HSE06-D3(BJ)": 6.88, "rev-vdW-DF2": 6.64, "RPBE": 5.61, "ωB97M-V": 7.13}, {"member": "3", "note": "[Al's share of the crystal] + 3 C₂H₆ → Al(C₂H₅)₃ + 3 HF.", "r²SCAN+rVV10": 9.7, "HSE06-D3(BJ)": 9.01, "rev-vdW-DF2": 8.82, "RPBE": 7.81, "ωB97M-V": 9.33}], "agreement": {"margin": 0.03, "all methods but RPBE": {"on_each_member's_sign": {"agree": 3, "disagree": 0}, "on_each_pair's_order": {"agree": 3, "disagree": 0}}, "all methods": {"on_each_member's_sign": {"agree": 3, "disagree": 0}, "on_each_pair's_order": {"agree": 3, "disagree": 0}}, "HSE06-D3(BJ) against r²SCAN+rVV10": {"on_each_member's_sign": {"agree": 3, "disagree": 0}, "on_each_pair's_order": {"agree": 3, "disagree": 0}, "mean_difference": -0.56, "mean_absolute_difference_as_percent_of_the_mean_size": 7.5, "mean_absolute_difference_in_changes_between_members_as_percent_of_their_mean_size": 5.9}, "rev-vdW-DF2 against r²SCAN+rVV10": {"on_each_member's_sign": {"agree": 3, "disagree": 0}, "on_each_pair's_order": {"agree": 3, "disagree": 0}, "mean_difference": -0.797, "mean_absolute_difference_as_percent_of_the_mean_size": 10.7, "mean_absolute_difference_in_changes_between_members_as_percent_of_their_mean_size": 3.9}, "ωB97M-V against r²SCAN+rVV10": {"on_each_member's_sign": {"agree": 3, "disagree": 0}, "on_each_pair's_order": {"agree": 3, "disagree": 0}, "mean_difference": -0.31, "mean_absolute_difference_as_percent_of_the_mean_size": 4.1, "mean_absolute_difference_in_changes_between_members_as_percent_of_their_mean_size": 2.7}, "RPBE against r²SCAN+rVV10": {"on_each_member's_sign": {"agree": 3, "disagree": 0}, "on_each_pair's_order": {"agree": 3, "disagree": 0}, "mean_difference": -1.82, "mean_absolute_difference_as_percent_of_the_mean_size": 24.3, "mean_absolute_difference_in_changes_between_members_as_percent_of_their_mean_size": 3.4}}}, {"quantity": "the energy of the whole removal from this site by that reagent, in eV", "methods_and_checks": ["A model of a step in thermal atomic layer etching. Materials and reagents are varied systematically, so this pair needn't be a known or workable etch. Each value is the energy of its equation's right side less the left, so a large positive one is a very unfavourable step. What isn't in square brackets is a gas. Each gas is the one written molecule, though some would condense or form dimers, as those of Al and Ga do strongly. Plane-wave PAW DFT, with no zero-point terms. Learned potentials proposed the structures, r²SCAN+rVV10 converged them, and any other method is a single point on those. RPBE has no dispersion term, so can put a state that dispersion binds, as it does a large adsorbed molecule, far too high. This sort missed our check against the temperatures at which chlorosilanes and TiCl₄ begin to etch fluoride powders, which tests only an order. Over 17 cases, the energy of an atom's whole removal from one flat face in r²SCAN+rVV10 put 28 of 38 like pairs (74%) in the measured order, where the mark was 75% and chance gives 50%. Those cases rest on seven slabs, and no other ligand or sort of surface was tested. With two or more ligands on the atom, one search alone can miss a far lower form. "], "members": [{"member": "1", "note": "[surface] + Zn(C₂H₅)₂ → [vacancy] + AlF₂(C₂H₅) + ZnF(C₂H₅). In r²SCAN+rVV10 the vacancy can heal by 0.7 eV.", "r²SCAN+rVV10": 6.24, "HSE06-D3(BJ)": 5.75, "rev-vdW-DF2": 5.25, "RPBE": 3.7, "ωB97M-V": 6.0}, {"member": "2", "note": "[surface] + 2 Zn(C₂H₅)₂ → [vacancy] + AlF(C₂H₅)₂ + 2 ZnF(C₂H₅). In r²SCAN+rVV10 the vacancy can heal by 0.7 eV.", "r²SCAN+rVV10": 7.07, "HSE06-D3(BJ)": 6.54, "rev-vdW-DF2": 6.04, "RPBE": 4.47, "ωB97M-V": 6.82}, {"member": "3", "note": "[surface] + 3 Zn(C₂H₅)₂ → [vacancy] + Al(C₂H₅)₃ + 3 ZnF(C₂H₅). In r²SCAN+rVV10 the vacancy can heal by 0.7 eV.", "r²SCAN+rVV10": 8.01, "HSE06-D3(BJ)": 7.45, "rev-vdW-DF2": 6.95, "RPBE": 5.38, "ωB97M-V": 7.76}], "agreement": {"margin": 0.03, "all methods but RPBE": {"on_each_member's_sign": {"agree": 3, "disagree": 0}, "on_each_pair's_order": {"agree": 3, "disagree": 0}}, "all methods": {"on_each_member's_sign": {"agree": 3, "disagree": 0}, "on_each_pair's_order": {"agree": 3, "disagree": 0}}, "HSE06-D3(BJ) against r²SCAN+rVV10": {"on_each_member's_sign": {"agree": 3, "disagree": 0}, "on_each_pair's_order": {"agree": 3, "disagree": 0}, "mean_difference": -0.527, "mean_absolute_difference_as_percent_of_the_mean_size": 7.4, "mean_absolute_difference_in_changes_between_members_as_percent_of_their_mean_size": 4.0}, "rev-vdW-DF2 against r²SCAN+rVV10": {"on_each_member's_sign": {"agree": 3, "disagree": 0}, "on_each_pair's_order": {"agree": 3, "disagree": 0}, "mean_difference": -1.03, "mean_absolute_difference_as_percent_of_the_mean_size": 14.4, "mean_absolute_difference_in_changes_between_members_as_percent_of_their_mean_size": 4.0}, "ωB97M-V against r²SCAN+rVV10": {"on_each_member's_sign": {"agree": 3, "disagree": 0}, "on_each_pair's_order": {"agree": 3, "disagree": 0}, "mean_difference": -0.247, "mean_absolute_difference_as_percent_of_the_mean_size": 3.5, "mean_absolute_difference_in_changes_between_members_as_percent_of_their_mean_size": 0.6}, "RPBE against r²SCAN+rVV10": {"on_each_member's_sign": {"agree": 3, "disagree": 0}, "on_each_pair's_order": {"agree": 3, "disagree": 0}, "mean_difference": -2.59, "mean_absolute_difference_as_percent_of_the_mean_size": 36.4, "mean_absolute_difference_in_changes_between_members_as_percent_of_their_mean_size": 5.1}}}]}